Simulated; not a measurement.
{"formula": "LaPtGaSi", "space_group": "Cmcm", "property": "electric field gradients and quadrupole couplings", "method": {"name": "r²SCAN", "program": "dft", "known_error": "These runs use's own PAW data, which differ from the ground state's."}, "notes": ["The gradients are for atoms at rest. Vzz is the tensor's principal value of largest size. A coupling is the size of eQVzz/h, for the isotope's tabulated quadrupole moment Q (Stone, IAEA, INDC(NDS)-0833, 2021).", "Spin–orbit coupling is left out, which can move the gradients at and beside Pt. In our tests it moved some heavy elements' by next to nothing, and Bi's in Bi₂Se₃ by over half.", "We haven't compared a gradient at Pt with measurement, so the known error doesn't cover it."], "caution": "Some of these results are doubtful; see the notes after them.", "values": {"sites": {"La": {"Vzz_1e21_V_per_m2": 3.27, "asymmetry": 0.18, "isotope": "139La", "quadrupole_coupling_size_MHz": 16.3, "highest_NQR_line_MHz": 3.48}, "Pt": {"Vzz_1e21_V_per_m2": -0.9, "asymmetry": 0.68, "Vzz_axis": "along b (towards a neighbouring Ga)"}, "Ga": {"Vzz_1e21_V_per_m2": -3.18, "asymmetry": 0.75, "isotope": "69Ga", "quadrupole_coupling_size_MHz": 13.1, "highest_NQR_line_MHz": 7.15}, "Si": {"Vzz_1e21_V_per_m2": -2.64, "asymmetry": 0.11}}}, "structure": {"cell": {"a": 4.373, "b": 17.352, "c": 4.332}, "sites": [["La", "4c", 0, 0.1115, 0.25], ["Pt", "4c", 0, 0.3154, 0.25], ["Ga", "4c", 0, 0.462, 0.25], ["Si", "4c", 0, 0.7503, 0.25]], "relaxed_in": "r²SCAN", "starting_structure": "a guess, made by putting other elements into another crystal's structure, and relaxing or resizing it with learned potentials"}, "ground_state": {"method": "r²SCAN", "program": "dft", "energy_above_hull_meV_per_atom": 0, "magnetic_order": "none"}, "notes_on_the_results": {"notes": ["At Pt, a coarser mesh of k-points changes the gradient by 18%.", "By Löwdin's projections in the DFT code, Pt's d orbitals hold 8.89 electrons, and dxy + dx²−y² − (dxz + dyz)/2 − dz² is −0.08, with z along the axis of Vzz. These counts move charge from anions to cations, so they compare only between sites with like neighbours, and to about 0.03 electron. A positive imbalance makes Vzz more positive, but uneven p orbitals, which aren't counted, often outweigh it.", "The gradient at Pt is what is left of large parts that cancel.", "At La, Ga and Si, a coarser mesh of k-points may change the gradient by up to a quarter, or by 0.04 × 10²¹ V/m² where it is small."]}, "run_times": {"this_property": ["r²SCAN single point with electric field gradients (8 atoms, 2,560 k-points): 47 s on 4 vCPUs (Intel Xeon).", "r²SCAN single point with electric field gradients on a coarser k-mesh as a check (8 atoms, 1,152 k-points): 38 s on 4 vCPUs (Intel Xeon).", "r²SCAN single point (8 atoms, 512 k-points): 32 s on 4 vCPUs (AMD EPYC).", "Together these used 7.8 vCPU-minutes."]}}